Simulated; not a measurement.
{"formula": "Na3Zn2AuO6", "space_group": "C2/m", "property": "band gap", "method": {"name": "HSE06, without phonons or spin–orbit coupling, but for the values that name the coupling", "program": "dft", "known_error": "In our one test on a compound with trivalent Cu, Ag or Au, the mixed-valent AgO, HSE06's gap was a few tenths of an eV narrower than the measured one, though it often overstates other metals' gaps between d levels."}, "notes": ["If this gap lies between the filled and the empty d levels of Au, excitations within that shell can absorb light far below it.", "The change that spin–orbit coupling makes to the gap is from HSE06 made self-consistent with it.", "Coordinates of k are in the reciprocal axes of the conventional cell."], "structure": {"cell": {"a": 5.385, "b": 9.296, "c": 5.58, "beta": 108.96}, "sites": [["Na", "2a", 0, 0, 0], ["Na", "4g", 0, 0.3301, 0], ["Zn", "4h", 0, 0.1662, 0.5], ["Au", "2d", 0, 0.5, 0.5], ["O", "4i", 0.2516, 0, 0.705], ["O", "8j", 0.2271, 0.3411, 0.7071]], "relaxed_in": "r²SCAN", "starting_structure": "a guess, made by putting other elements into another crystal's structure, and relaxing or resizing it with learned potentials"}, "values": {"band_gap_eV": 3.24, "gap_type": "indirect", "valence_top_at": "zone-boundary point k = (0.5, 0.5, −0.5)", "conduction_bottom_at": "zone-boundary point k = (0, 1, 0.5)", "least_direct_gap_eV": 3.34, "least_direct_gap_at": "zone-boundary point k = (0.5, 0.5, −0.5)", "band_gap_with_spin_orbit_eV": 3.29, "least_direct_gap_with_spin_orbit_eV": 3.39}, "ground_state": {"method": "r²SCAN", "program": "dft", "energy_above_hull_meV_per_atom": 0, "band_gap_eV": 1.96, "band_gap_with_spin_orbit_eV": 2.01, "magnetic_order": "none"}, "notes_on_the_results": {"notes": ["In hindsight, the test on AgO probably shows no error of HSE06's."]}, "run_times": {"this_property": ["HSE06 single point with band energies, 2 runs (12 atoms): 6 s (3×3×3 k-mesh, bands at 2 k-points) and 24 s (84 k-points, bands at 6 k-points) on 16 vCPUs.", "HSE06+SOC single point with band energies (12 atoms, 3×3×3 k-mesh, bands at 2 k-points): 54 s on 16 vCPUs (Intel Xeon).", "Together these used 22 vCPU-minutes."]}}